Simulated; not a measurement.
{"formula": "Mg4PdIn", "space_group": "I4/mcm", "property": "Bader charges", "method": {"name": "r²SCAN, with Bader's analysis of the density", "program": "our DFT code", "known_error": "In our tests on over 100 crystals, our DFT code's and VASP's mean charges of an element differed by 0.01 e in the median, and by about 0.3 e at most, in perchlorates, where our DFT code's match a calculation with all the electrons."}, "notes": ["A Bader charge is not an oxidation state: in a salt it's usually smaller, and in an alloy it also counts how the atoms share the space.", "Our own script averages the atoms' charges, and gives any maximum of the density on a bond between two like atoms of a non-metal or metalloid to those atoms.", "Electrons between the atoms, as in an electride, count as an atom's unless the density has a maximum there."], "values": {"mean_charges_e": {"Mg": 1.27, "Pd": -3.21, "In": -1.87}, "mean_basin_volumes_Å3": {"Mg": 10.5, "Pd": 43.0, "In": 43.0}}, "structure": {"cell": {"a": 6.71, "c": 11.349}, "sites": [["Mg", "16l", 0.1678, 0.6678, 0.141], ["Pd", "4a", 0, 0, 0.25], ["In", "4c", 0, 0, 0]], "relaxed_in": "r²SCAN", "starting_structure": "a calculated one from the Alexandria database"}, "ground_state": {"method": "r²SCAN", "program": "our DFT code", "energy_above_hull_meV_per_atom": 51, "magnetic_order": "none"}, "run_times": {"this_property": ["Our DFT code, r²SCAN single point with Bader charges (12 atoms, 432 k-points): 32 s on 4 vCPUs (AMD EPYC)."]}}